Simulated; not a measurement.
{"formula": "Rh3Ga2Al", "space_group": "P4/mmm", "property": "optical response and colour of a metal", "method": {"name": "r²SCAN", "program": "dft", "known_error": "In our tests on 21 metals, its reflectance near 633 nm missed the measured one by 4 percentage points in the median, but by 19 to 28 in copper, TiN and AuAl₂, and in an earlier test by 38 in VN."}, "notes": ["The spectrum is that of independent particles, without local fields or spin–orbit coupling. The free electrons' damping isn't calculated, but taken as 0.1 eV. The transitions between bands are smeared by 0.1 eV, and their lifetimes, which would smooth peaks and dips, are left out.", "A reflectance is a flat surface's at normal incidence, and the colour is that of its mirror reflection in daylight. They and ε are means over polarisations. The film is free-standing and has that mean ε, and the sunlight is AM1.5G. The sphere is far smaller than the wavelength, and a value for a range is a mean over photon energy. The dip is the lowest clear local minimum from 390 to 750 nm, and its place is only rough.", "The lowest plasmon is taken as the first energy at which ε₁ rises through zero with an ε₂ under 2, or under 5 if that zero is sharp. The strongest peak of energy loss can lie far higher. Over 8 eV ε₁ often grazes zero, so the plasmon can be many eV wide, and another zero could have counted. Its energy hasn't been tested against measurement."], "values": {"unscreened_plasma_energy_of_free_electrons_eV": 4.83, "least_unscreened_plasma_energy_over_polarisations_eV": 4.62, "polarisation_of_plasmon_and_onset": "none, as they are those of the mean ε", "lowest_plasmon_eV": 19.62, "interband_onset_eV": null, "reflectance_percent": {"450 nm": 46, "550 nm": 43, "633 nm": 43, "650 nm": 44}, "permittivity_at_633_nm": {"ε1": 3.2, "ε2": 13}, "dip_in_reflectance": {"wavelength_nm": 580, "reflectance_percent": 42}, "interband_ε2": {"0.5 eV": 18, "0.75 eV": 21, "1 eV": 21, "1.25 eV": 19, "1.5 eV": 17, "2 eV": 13, "3 eV": 12, "5 eV": 5.0}, "colour_CIELAB": {"L*": 72, "a*": 0, "b*": -3, "C*": 3}, "sunlight_absorbed_by_an_opaque_piece_percent": 48, "daylight_through_a_10_nm_film_percent": 31, "width_of_hyperbolic_range_eV": 0.0, "absorption_of_a_small_sphere_in_water_um2_per_um3": {"400 to 700 nm": 16, "700 to 1350 nm": 7.5}, "mean_interband_ε2_from_800_to_2500_nm": 19}, "structure": {"cell": {"a": 2.993, "c": 8.98}, "sites": [["Rh", "1a", 0, 0, 0], ["Rh", "2g", 0, 0, 0.3345], ["Ga", "2h", 0.5, 0.5, 0.1678], ["Al", "1d", 0.5, 0.5, 0.5]], "relaxed_in": "r²SCAN", "starting_structure": "a calculated one from the Alexandria database"}, "ground_state": {"method": "r²SCAN", "program": "dft", "energy_above_hull_meV_per_atom": 1, "magnetic_order": "none"}, "notes_on_the_results": {"notes": ["The free electrons' plasma energy is 4.83 eV (4.9 across c and 4.6 along c). The mean ε₁ first rises through zero at 1.44 eV, but with an ε₂ of 18 that is too damped to count as a plasmon. The lowest zero that is sharp, or has little loss, is the plasmon at 19.62 eV.", "Up to 8 eV, the mean ε₂ of the transitions between bands has local peaks of 21 at 0.9 eV, 15 at 2.5 eV and 12 at 6.3 eV. It is already over 1 at 0.3 eV, the lowest energy that is looked at, so no onset is given. A clear window, in which it stays under 1 just above the plasmon, is looked for only where the plasmon lies under 5 eV.", "Between 0.5 and 5 eV, a small sphere of it in water absorbs with its most prominent peak at 4.52 eV, where its cross-section for each volume is 55 μm² per μm³ and ε is 0.40 + 6.3i for the polarisation that absorbs most. The sphere's plasmon needs ε₁ near −3.5 and a small ε₂."]}, "run_times": {"this_property": ["r²SCAN single point with independent-particle optics (6 atoms, 726 k-points, 41 empty bands, k·p interpolation between the k-points): 17 min on 4 vCPUs (AMD EPYC)."]}}